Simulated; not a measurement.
{"formula": "Ra2CaTe3", "space_group": "P-3m1", "property": "refractive index and optical absorption", "method": {"name": "r²SCAN+rVV10 by independent particles, moved to HSE06's gap, without excitons, local fields, phonons or spin–orbit coupling", "program": "dft", "known_error": "In our tests on 54 crystals with direct gaps over 1.2 eV, it missed the refractive index measured below the gap by 3% on average, while Abbe numbers were about a quarter too high, and absorption near the edge was often only half the measured."}, "notes": ["The onsets share the error of HSE06's gap. In our tests on 150 semiconductors to which it gave 1 to 4 eV, HSE06 missed the measured gap by 0.3 eV on average, and was up to about 1 eV too narrow in ionic ones.", "The remaining notes are on the crystal's structure and ground state.", "Nearly all the compounds of Ra from which the hull is built are copies of like elements' compounds, so a missing competing phase is likelier than usual.", "The gap in r²SCAN+rVV10 is typically 20 to 30% too narrow, by our tests.", "With spin–orbit coupling a gap in r²SCAN+rVV10 is usually too narrow, so it needn't be nearer the real one than the gap without."], "caution": "Some of these results are doubtful; see the notes after them.", "values": {"refractive_index_at_long_wavelengths": 2.35, "electronic_permittivity": 5.51, "refractive_index_at_589_nm": 2.54, "refractive_index_at_589_nm_by_polarisation": {"across c": 2.53, "along c": 2.56}, "birefringence_at_long_wavelengths": 0.021, "birefringence_at_589_nm": 0.039, "abbe_number": null, "onset_of_direct_absorption_at_1_per_μm_eV": 2.86, "onset_above_band_gap_eV": 0.53, "onset_of_direct_absorption_at_10_per_μm_eV": 3.02, "direct_absorption_at_589_nm_per_μm": 0, "efficiency_of_an_ideal_solar_cell_0.5_μm_thick_by_direct_absorption_percent": 4.8}, "structure": {"cell": {"a": 4.883, "c": 12.071}, "sites": [["Ra", "2d", "1/3", "2/3", 0.3198], ["Ca", "1a", 0, 0, 0], ["Te", "1b", 0, 0, 0.5], ["Te", "2d", "1/3", "2/3", 0.861]], "relaxed_in": "r²SCAN+rVV10", "starting_structure": "a guess, made by putting other elements into another crystal's structure, with its cell estimated from like compounds, by learned potentials and a fit to DFT's volumes"}, "ground_state": {"method": "r²SCAN+rVV10", "program": "dft", "energy_above_hull_meV_per_atom": 39, "magnetic_order": "none"}, "notes_on_the_results": {"notes": ["Every transition is moved up by 0.43 eV, which makes the least direct gap 2.86 eV, as in HSE06. The band gap in HSE06 is 2.33 eV, and without phonons nothing is absorbed between the two.", "The transition across r²SCAN+rVV10's least direct gap, at M, is allowed: its Kane energy 2|p|²/m is 1.77 eV, as a mean over polarisations (0.83 across c and 3.6 along c). Another strong transition lies only 0.07 eV higher, and isn't counted.", "The polarisations' onsets lie close together: their spread, from where one reaches 1 per μm to where all do, is 0.01 eV.", "Up to 10 eV, the mean ε₂, smoothed by 0.1 eV, has a peak of 8.8 at 6.1 eV.", "The mean index rises by 0.1985 from 656 to 486 nm, for an Abbe number of 7.8, which doesn't count, since with phonons the crystal would absorb some of that light across its indirect gap.", "Sunlight (AM1.5G) offers 8.5 mA/cm² above the band gap of 2.33 eV, of which a film 500 nm thick on a mirror, with no reflection at its front, absorbs 2.6 by direct transitions. With only the radiative loss of a perfect absorber with that gap, a film's efficiency would be 4.8%. With so indirect a gap a real film also absorbs with a phonon's help, as silicon does, and could be far more efficient.", "Spin–orbit coupling, which is left out, narrows the least direct gap by 0.30 eV, and may move the onsets by as much."]}, "run_times": {"this_property": ["HSE06 single point with band energies (6 atoms, 50 k-points, bands at 2 k-points): 51 s on 16 vCPUs (Intel Xeon).", "r²SCAN+rVV10 single point with independent-particle optics, 2 runs (6 atoms, 72 k-points): 39 s (1 k-point for the optics, 29 empty bands) and 12 min (57 empty bands, k·p interpolation between the k-points) on 4 vCPUs (Intel Xeon).", "Together these used 63 vCPU-minutes."]}}